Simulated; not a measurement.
{"formula": "K3CeAc3O8", "space_group": "R-3m", "property": "electric field gradients and quadrupole couplings", "method": {"name": "r²SCAN", "program": "dft", "known_error": "In our tests on 74 crystals, 83 quadrupole couplings of various elements lay typically 10% from the measured ones, and within 25% four times in five, though small ones can be far off."}, "notes": ["The gradients are for atoms at rest. Vzz is the tensor's principal value of largest size. A coupling is the size of eQVzz/h, for the isotope's tabulated quadrupole moment Q (Stone, IAEA, INDC(NDS)-0833, 2021). A site's number counts its element's sites in the structure's order.", "Spin–orbit coupling is left out, which can move the gradients at and beside Ce. In our tests it moved some heavy elements' by next to nothing, and Bi's in Bi₂Se₃ by over half.", "We haven't compared a gradient at Ac with measurement, so the known error doesn't cover it.", "The remaining notes are on the crystal's structure and ground state.", "The gap in r²SCAN is typically 20 to 30% too narrow, by our tests.", "With spin–orbit coupling a gap in r²SCAN is usually too narrow, so it needn't be nearer the real one than the gap without."], "caution": "Some of these results are doubtful; see the notes after them.", "structure": {"cell": {"a": 7.579, "c": 18.739}, "sites": [["K", "9d", 0.5, 0, 0.5], ["Ce", "3a", 0, 0, 0], ["Ac", "9e", 0.5, 0, 0], ["O", "6c", 0, 0, 0.2676], ["O", "18h", 0.1518, 0.8482, 0.0598]], "relaxed_in": "r²SCAN", "starting_structure": "a calculated one from the Alexandria database"}, "values": {"sites": {"K": {"Vzz_1e21_V_per_m2": -1.88, "asymmetry": 0.37, "Vzz_axis": "at 64° to its shortest bond (to O)", "isotope": "39K", "quadrupole_coupling_size_MHz": 2.74, "highest_NQR_line_MHz": 1.4}, "Ce": {"Vzz_1e21_V_per_m2": 23.3, "asymmetry": 0.0}, "Ac": {"Vzz_1e21_V_per_m2": 52.9, "asymmetry": 0.38}, "O1": {"Vzz_1e21_V_per_m2": 1.66, "asymmetry": 0.0, "isotope": "17O", "quadrupole_coupling_size_MHz": 1.02, "highest_NQR_line_MHz": 0.307}, "O2": {"Vzz_1e21_V_per_m2": 0.93, "asymmetry": 0.95, "isotope": "17O", "quadrupole_coupling_size_MHz": 0.578, "highest_NQR_line_MHz": 0.154}}}, "ground_state": {"method": "r²SCAN", "program": "dft", "energy_above_hull_meV_per_atom": 55, "magnetic_order": "none"}, "notes_on_the_results": {"notes": ["Where the asymmetry is near 1, Vzz's sign and axis say little."]}, "run_times": {"this_property": ["r²SCAN single point with electric field gradients (15 atoms, 5×5×5 k-mesh): 31 s on 4 vCPUs (Intel Xeon)."]}}